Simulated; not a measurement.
{"formula": "Sr4Zr4O11", "space_group": "P1", "property": "orbital make-up of the electronic states", "method": {"name": "r²SCAN, with Löwdin's projections of the states", "program": "our DFT code", "known_error": "In our tests on 61 crystals, our DFT code and VASP agreed within 0.05 eV on a centre and 1 point on a share nine times in ten, but another choice of orbitals often changes a share by 10 to 60% of itself, and typically moves a centre by 0.1 eV, or by 0.3 for an early metal's d and 0.7 for a metal's p."}, "notes": ["Our DFT code projects the states on free atoms' orbitals, made orthogonal by Löwdin's method, and our own script averages over energy, so counts and shares are approximate.", "A shell's centre is the mean energy of the middle 80% of its filled states, over all its element's atoms, and its marks are the means around their 10% and 90% points. Its count includes its share of the bonds, so a formally empty shell has one too.", "What a shell has below the lowest energy that is counted, as in the 2s bands of N, O and F, is left out, so its count can be short.", "Energies are from the valence-band top, and states are counted down to −12 eV. A shell may have gaps between its marks, so its centre is a mean and needn't be a level. Weight in a distant band can pull a mark far out, and the centre too.", "The shares of the highest filled and the lowest empty state are means over any states that are degenerate with them. Those within 0.3 eV can differ, since a flatter band nearby can outweigh that state.", "The rest of the states lies in shells that aren't named, such as most elements' outer s, or in no orbital, as between the atoms. Most metals' empty p shells aren't projected on, so their neighbours' counts and shares take in part of that weight.", "The empty d shell of Sr is projected on for the shares, and not for the counts.", "The d shell of Sr is wide enough to take in part of the neighbours' states, so its weight in the filled states can be too high."], "structure": {"cell": {"a": 5.814, "b": 5.828, "c": 8.22, "alpha": 89.85, "beta": 89.99, "gamma": 90.02}, "sites": [["Sr", "1a", 0, 0, 0], ["Sr", "1a", 0.0069, 0.0442, 0.499], ["Sr", "1a", 0.5013, 0.5521, 0.4999], ["Sr", "1a", 0.5124, 0.4985, 0.0065], ["Zr", "1a", 0.0032, 0.5232, 0.7533], ["Zr", "1a", 0.0079, 0.5227, 0.2521], ["Zr", "1a", 0.5043, 0.0225, 0.7543], ["Zr", "1a", 0.5052, 0.0242, 0.253], ["O", "1a", 0.0782, 0.5422, 0.0039], ["O", "1a", 0.2235, 0.8064, 0.2934], ["O", "1a", 0.2296, 0.7948, 0.7117], ["O", "1a", 0.2938, 0.31, 0.289], ["O", "1a", 0.4327, 0.0345, 0.0045], ["O", "1a", 0.5735, 0.014, 0.5061], ["O", "1a", 0.7272, 0.7453, 0.7972], ["O", "1a", 0.7224, 0.7385, 0.2227], ["O", "1a", 0.7749, 0.2488, 0.7937], ["O", "1a", 0.7926, 0.2374, 0.2154], ["O", "1a", 0.9391, 0.5, 0.5057]], "relaxed_in": "r²SCAN", "starting_structure": "a calculated one from the Open Quantum Materials Database"}, "values": {"filled_shells": {"Zr 4d": {"electrons_per_atom": 1.9, "centre_eV": -6.05, "lower_mark_eV": -7.1, "upper_mark_eV": -2.8}, "O 2p": {"electrons_per_atom": 5.1, "centre_eV": -5.26, "lower_mark_eV": -6.8, "upper_mark_eV": -4.0}}, "shares_within_0.3_eV_of_the_valence_band_top_percent": {"Sr 4d": 29, "Zr 4d": 27, "O 2p": 14, "the rest": 29}, "shares_within_0.3_eV_of_the_conduction_band_bottom_percent": {"Zr 4d": 83, "Sr 4d": 10, "O 2p": 5, "the rest": 2}, "shares_of_the_highest_filled_state_percent": {"Sr 4d": 28, "Zr 4d": 24, "O 2p": 18, "the rest": 29}, "shares_of_the_lowest_empty_state_percent": {"Zr 4d": 86, "Sr 4d": 10, "O 2p": 2, "the rest": 1}}, "ground_state": {"method": "r²SCAN", "program": "our DFT code", "energy_above_hull_meV_per_atom": 58, "magnetic_order": "none"}, "notes_on_the_results": {"notes": ["The remaining notes are on the crystal's structure and ground state.", "At its size, the gap in r²SCAN is typically 20 to 40% too narrow, by our tests, and can be under half the real one."]}, "run_times": {"this_property": ["Our DFT code, r²SCAN single point with density of states, 2 runs (19 atoms, 100 k-points, 700-point k-mesh for the density of states): 2.1 to 2.4 min each on 16 vCPUs (AMD EPYC).", "Of these, the runs added for the analysis of the shells (methods run: r²SCAN) used 34 vCPU-minutes.", "Of these, the runs added for the analysis of the band edges (methods run: r²SCAN) used 39 vCPU-minutes.", "A calculation may also rest on runs that weren't added for it."]}}